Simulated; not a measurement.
{"formula": "La4PTe3", "space_group": "I4/mmm", "property": "orbital make-up of the electronic states", "method": {"name": "r²SCAN+rVV10, with Löwdin's projections of the states", "program": "our DFT code", "known_error": "In our tests on 61 crystals, our DFT code and VASP agreed within 0.05 eV on a centre and 1 point on a share nine times in ten, but another choice of orbitals often changes a share by 10 to 60% of itself, and typically moves a centre by 0.1 eV, or by 0.3 for an early metal's d and 0.7 for a metal's p."}, "notes": ["Our DFT code projects the states on free atoms' orbitals, made orthogonal by Löwdin's method, and our own script averages over energy, so counts and shares are approximate.", "A shell's centre is the mean energy of the middle 80% of its filled states, over all its element's atoms, and its marks are the means around their 10% and 90% points. Its count includes its share of the bonds, so a formally empty shell has one too.", "Energies are from the Fermi level, and states are counted down to −12 eV, or −17 for La 5d, P 3p, Te 5s and Te 5p. A shell may have gaps between its marks, so its centre is a mean and needn't be a level. Weight in a distant band can pull a mark far out, and the centre too.", "Densities of states are of both spins, and are converged to about 5%, except beside narrow peaks and in dips. Those at the Fermi level are averaged over about 0.1 eV, so beside a steep edge they take in its tail.", "The rest of the states lies in shells that aren't named, such as most elements' outer s, or in no orbital, as between the atoms. Most metals' empty p shells aren't projected on, so their neighbours' counts and shares take in part of that weight.", "The d shell of La is wide enough to take in part of the neighbours' states, so its weight in the filled states and at the Fermi level can be too high.", "The f shell of La is empty in the free atom, so its count is mixed in from other states, and its weight in the filled states and at the Fermi level depends much on the projection.", "These states are calculated without spin–orbit coupling, which would split Te 5p."], "caution": "The crystal's structure or ground state is in some doubt; see the notes after the results.", "structure": {"cell": {"a": 6.365, "c": 12.75}, "sites": [["La", "4c", 0, 0.5, 0], ["La", "4e", 0, 0, 0.2287], ["P", "2a", 0, 0, 0], ["Te", "2b", 0, 0, 0.5], ["Te", "4d", 0, 0.5, 0.25]], "relaxed_in": "r²SCAN+rVV10", "starting_structure": "a calculated one, made by putting other elements into a structure from the Materials Project or the Crystallography Open Database and relaxing it with the learned potential PET-OMat"}, "values": {"filled_shells": {"La 5d": {"electrons_per_atom": 2.1, "centre_eV": null, "lower_mark_eV": null, "upper_mark_eV": -0.3}, "La 4f": {"electrons_per_atom": 0.2, "centre_eV": -2.19, "lower_mark_eV": -4.2, "upper_mark_eV": -0.1}, "P 3p": {"electrons_per_atom": 3.8, "centre_eV": -2.66, "lower_mark_eV": -3.3, "upper_mark_eV": -2.2}, "Te 5s": {"electrons_per_atom": 1.6, "centre_eV": -12.2, "lower_mark_eV": -12.5, "upper_mark_eV": -11.9}, "Te 5p": {"electrons_per_atom": 4.4, "centre_eV": -3.97, "lower_mark_eV": null, "upper_mark_eV": -3.1}}, "states_at_the_fermi_level_per_eV_per_atom": 0.5, "mean_states_per_eV_per_atom_in_ranges_from_the_fermi_level": {"−1.5 to 0 eV": 0.25, "−0.3 to 0 eV": 0.46, "0 to 0.3 eV": 0.61, "0 to 1.5 eV": 1.74}, "shares_at_the_fermi_level_percent": {"La 5d": 74, "La 4f": 15, "Te 5p": 4, "P 3p": 2, "the rest": 5}, "states_at_the_fermi_level_per_eV_per_atom_of_its_element": {"La 5d": 0.73, "La 4f": 0.14, "P 3p": 0.07, "Te 5s": 0.003, "Te 5p": 0.055}}, "ground_state": {"method": "r²SCAN+rVV10", "program": "our DFT code", "energy_above_hull_meV_per_atom": 50, "magnetic_order": "none"}, "notes_on_the_results": {"notes": ["Part of La 5d lies far down, among the s bands, which pull its lower mark down to −8.4 eV, and can pull its centre too, which comes out at −3.03 eV, so neither is given as a value.", "Part of Te 5p lies far down, among the s bands, which pull its lower mark down to −4.9 eV, so that isn't given as a value.", "Within 1.5 eV of the Fermi level the density of states, per eV and atom and averaged over about 0.1 eV, is highest (8.33) at the upper end of that range. Unaveraged, it is under 0.002, as in a gap or a very light band, from about −1.93 to −1.48 eV.", "The remaining notes are on the crystal's structure and ground state.", "Another structure of this formula, one from Alexandria in space group Cmmm, lies 44 meV per atom below the crystal."]}, "run_times": {"this_property": ["Our DFT code, r²SCAN+rVV10 single point with density of states (8 atoms, 6×6×6 k-mesh, 12×12×12 k-mesh for the density of states): 22 s on 16 vCPUs (AMD EPYC)."]}}